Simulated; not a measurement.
{"formula": "GdCuGe", "space_group": "P6_3/mmc", "property": "orbital make-up of the electronic states", "method": {"name": "r²SCAN, with Löwdin's projections of the states", "program": "our DFT code", "known_error": "In our tests on 61 crystals, our DFT code and VASP agreed within 0.05 eV on a centre and 1 point on a share nine times in ten, but another choice of orbitals often changes a share by 10 to 60% of itself, and typically moves a centre by 0.1 eV, or by 0.3 for an early metal's d and 0.7 for a metal's p."}, "notes": ["Our DFT code projects the states on free atoms' orbitals, made orthogonal by Löwdin's method, and our own script averages over energy, so counts and shares are approximate.", "A shell's centre is the mean energy of the middle 80% of its filled states, over all its element's atoms, and its marks are the means around their 10% and 90% points. Its count includes its share of the bonds, so a formally empty shell has one too.", "r²SCAN puts Gd's filled 4f states about 3 eV too high, and its empty ones too low.", "Energies are from the Fermi level, and states are counted down to −12 eV, or −17 for Gd 5d, Ge 4s and Ge 4p. A shell may have gaps between its marks, so its centre is a mean and needn't be a level. Weight in a distant band can pull a mark far out, and the centre too.", "Densities of states are of both spins, and are converged to about 5%, except beside narrow peaks and in dips. Those at the Fermi level are averaged over about 0.1 eV, so beside a steep edge they take in its tail.", "The rest of the states lies in shells that aren't named, such as most elements' outer s, or in no orbital, as between the atoms. Most metals' empty p shells aren't projected on, so their neighbours' counts and shares take in part of that weight.", "The d shell of Gd is wide enough to take in part of the neighbours' states, so its weight in the filled states and at the Fermi level can be too high.", "These states are calculated without spin–orbit coupling, which would split Gd 4f.", "The remaining notes are on the crystal's structure and ground state.", "r²SCAN can choose the wrong magnetic order in a metal."], "caution": "The crystal's structure or ground state is in some doubt; see the notes after the results.", "values": {"filled_shells": {"Gd 5d": {"electrons_per_atom": 2.1, "centre_eV": -2.77, "lower_mark_eV": -7.7, "upper_mark_eV": -0.7}, "Gd 4f": {"electrons_per_atom": 7.1, "centre_eV": -5.5, "lower_mark_eV": -5.6, "upper_mark_eV": -5.4}, "Cu 3d": {"electrons_per_atom": 9.7, "centre_eV": -3.45, "lower_mark_eV": -4.1, "upper_mark_eV": -2.5}, "Ge 4s": {"electrons_per_atom": 1.4, "centre_eV": -8.91, "lower_mark_eV": -9.7, "upper_mark_eV": -5.2}, "Ge 4p": {"electrons_per_atom": 3.4, "centre_eV": -2.57, "lower_mark_eV": -4.9, "upper_mark_eV": -0.8}}, "states_at_the_fermi_level_per_eV_per_atom": 0.22, "mean_states_per_eV_per_atom_in_ranges_from_the_fermi_level": {"−1.5 to 0 eV": 0.55, "−0.3 to 0 eV": 0.15, "0 to 0.3 eV": 0.47, "0 to 1.5 eV": 0.64}, "shares_at_the_fermi_level_percent": {"Gd 5d": 60, "Ge 4p": 19, "Cu 3d": 8, "Gd 4f": 3, "Ge 4s": 1, "the rest": 9}, "states_at_the_fermi_level_per_eV_per_atom_of_its_element": {"Gd 5d": 0.4, "Gd 4f": 0.017, "Cu 3d": 0.057, "Ge 4s": 0.004, "Ge 4p": 0.13}}, "structure": {"cell": {"a": 4.205, "c": 7.67}, "sites": [["Gd", "2a", 0, 0, 0], ["Cu", "2c", "1/3", "2/3", 0.25], ["Ge", "2d", "1/3", "2/3", 0.75]], "relaxed_in": "r²SCAN", "starting_structure": "a calculated one from the Open Quantum Materials Database"}, "ground_state": {"method": "r²SCAN", "program": "our DFT code", "energy_above_hull_meV_per_atom": 0, "magnetic_order": "antiferromagnetic", "kind_of_order_is_decided_in_this_method": false}, "notes_on_the_results": {"notes": ["Within 1.5 eV of the Fermi level the density of states, per eV and atom and averaged over about 0.1 eV, is highest (4.61) at the upper end of that range. Within 1.5 eV of the Fermi level it is lowest (0.14) at −0.25 eV.", "The remaining notes are on the crystal's structure and ground state.", "The magnetic order is undecided, since the lowest states are too close to rank with confidence."]}, "run_times": {"this_property": ["Our DFT code, r²SCAN single point with density of states (12 atoms, 300 k-points, 1,620-point k-mesh for the density of states, spin-polarised): 52 s on 16 vCPUs (AMD EPYC)."]}}